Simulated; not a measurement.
{"formula": "RbSn2VF8", "space_group": "P-1", "property": "band gap", "method": {"name": "HSE06, without phonons or spin–orbit coupling, but for the values that name the coupling", "program": "dft", "known_error": "In our tests on 44 magnetic insulators of 3d metals, HSE06 missed the measured gap, mostly an edge of absorption, by 0.7 eV on average, and was usually too wide."}, "notes": ["The least direct gap is taken within one spin.", "Excitations within a partly filled d shell can absorb light far below this gap.", "That is with the moments along c, and is only an estimate, since a magnet's band edges may be other states in the two methods.", "Coordinates of k are in the reciprocal axes of the conventional cell.", "The remaining notes are on the crystal's structure and ground state.", "r²SCAN+U+rVV10 can choose the wrong magnetic order, or give one to a crystal that really has none."], "caution": "The crystal's structure or ground state is in some doubt; see the notes after the results.", "values": {"band_gap_eV": 3.26, "gap_type": "indirect", "valence_top_at": "zone-boundary point k = (0, 0.5, 0)", "conduction_bottom_at": "zone-boundary point k = (0.5, 0, 0)", "least_direct_gap_eV": 3.32, "least_direct_gap_at": "zone-boundary point k = (0, 0.5, 0)", "band_gap_with_spin_orbit_eV": 3.26, "sizes_of_the_largest_moments_within_atomic_spheres_μB": {"V": 1.52}}, "structure": {"cell": {"a": 4.946, "b": 6.323, "c": 7.343, "alpha": 108.37, "beta": 116.89, "gamma": 83.24}, "sites": [["Rb", "1a", 0, 0, 0], ["Sn", "2i", 0.5194, 0.5506, 0.2558], ["V", "1b", 0, 0, 0.5], ["F", "2i", 0.0527, 0.2495, 0.4243], ["F", "2i", 0.3621, 0.1409, 0.772], ["F", "2i", 0.2425, 0.8299, 0.3665], ["F", "2i", 0.2092, 0.5581, -0.0674]], "relaxed_in": "r²SCAN+U+rVV10 (U = 1 eV on V)", "starting_structure": "a calculated one from the Alexandria database"}, "ground_state": {"method": "r²SCAN+U+rVV10", "program": "dft", "energy_above_hull_meV_per_atom": 21, "band_gap_eV": 1.79, "band_gap_with_spin_orbit_eV": 1.79, "magnetic_order": "ferromagnetic", "kind_of_order_is_decided_in_this_method": false}, "notes_on_the_results": {"notes": ["Both edges belong to the majority spin.", "Spin–orbit coupling doesn't change the gap in r²SCAN+U+rVV10 on this structure, and so is taken not to change HSE06's.", "The remaining notes are on the crystal's structure and ground state.", "The crystal's relaxation moved far from the starting structure.", "The crystal's strongest bonds, judged by their lengths, formed layers before its relaxation, and now form a three-dimensional network.", "The magnetic order is undecided, since the lowest states are too close to rank with confidence.", "The gap depends on the order: in r²SCAN+U+rVV10 and on the same k-points, another state, with opposed spins and no net moment, has a gap that is 0.06 eV wider."]}, "run_times": {"this_property": ["HSE06 single point with band energies (12 atoms, 45 k-points, bands at 7 k-points, spin-polarised): 48 s on 16 vCPUs (AMD EPYC)."]}}